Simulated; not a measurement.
{"formula": "LaPdGe2", "space_group": "Cmcm", "property": "plasma frequency and Fermi velocity", "method": {"name": "r²SCAN", "program": "The DFT code and BoltzTraP2 26.3.1", "known_error": "In our tests on 28 metals, its plasma frequencies missed the measured ones by 13% in the median and were mostly too high, most of all in the magnets Fe and FeSn, at 1.7 and 2.6 times the measured."}, "notes": ["BoltzTraP2 interpolated the bands from 216 irreducible k-points. The sums over the Fermi surface are at 300 K, without spin–orbit coupling. The plasma frequency is Drude's, unscreened. All electrons are taken to have one mean free path λ, which isn't calculated. Correlations that make electrons heavier are left out."], "caution": "The crystal's structure or ground state is in some doubt; see the notes after the results.", "values": {"plasma_frequency_eV": 4.21, "rms_fermi_velocity_1e5_m_per_s": 6.62, "resistivity_times_mean_free_path_1e-16_ohm_m2": 19.0, "lowest_plasma_frequency_eV": 2.77, "highest_plasma_frequency_eV": 4.87, "resistivity_times_mean_free_path_along_best_axis_1e-16_ohm_m2": 14.8, "resistivity_times_mean_free_path_along_worst_axis_1e-16_ohm_m2": 41.0}, "structure": {"cell": {"a": 4.399, "b": 17.436, "c": 4.419}, "sites": [["La", "4c", 0, 0.1081, 0.25], ["Pd", "4c", 0, 0.3221, 0.25], ["Ge", "4c", 0, 0.4637, 0.25], ["Ge", "4c", 0, 0.7492, 0.25]], "relaxed_in": "r²SCAN", "starting_structure": "a calculated one from the Open Quantum Materials Database"}, "ground_state": {"method": "r²SCAN", "program": "dft", "energy_above_hull_meV_per_atom": 0, "magnetic_order": "none"}, "notes_on_the_results": {"notes": ["The plasma frequency is 4.87 eV along a, 4.69 along c and 2.77 along b, with a root mean square of 4.21.", "The resistivity times λ is 14.8 × 10⁻¹⁶ Ω m² along a, 15.3 along c and 41.0 along b, with a harmonic mean of 19.0.", "The remaining notes are on the crystal's structure and ground state.", "Learned potentials relaxed some other structures of this formula and put them higher, and DFT didn't calculate them, so one may still be lower."]}, "run_times": {"this_property": ["r²SCAN single point with band energies (8 atoms, 270 k-points, bands at 112 k-points): 14 s on 4 vCPUs (AMD EPYC).", "r²SCAN single point with band energies, 2 runs (8 atoms, 270 k-points): 8 s (bands at 216 k-points) and 8 s (bands at 320 k-points) on 16 vCPUs (AMD EPYC).", "BoltzTraP2, band interpolation and Boltzmann transport, 2 runs (8 atoms, 5 bands): 4 s (112 irreducible k-points) and 4 s (216 irreducible k-points) on 4 vCPUs (AMD EPYC).", "Together these used 5.7 vCPU-minutes."]}}